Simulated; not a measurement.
{"formula": "CaZnCo2F8", "space_group": "Cmmm", "property": "band gap and magnetic moments under pressure", "method": {"name": "r²SCAN+U (U = 2.3 eV on Co), from cells of slightly less and more volume with the shape and atoms relaxed, at 0 K", "program": "dft", "known_error": "In our tests of r²SCAN on nine mostly stiff crystals without moments, the gap's dE/d ln V was on average 1.0 eV from the measured one and its dE/dP 7 meV per GPa, though a soft crystal's error per GPa can be many times that, and those tests say nothing of a magnet's slopes."}, "notes": ["The remaining notes are on the crystal's structure and ground state.", "In our tests on five chlorides and bromides, the gap in r²SCAN with a U was up to 1.5 eV too narrow. We have tested no fluoride, whose gap may be several eV too narrow.", "r²SCAN+U can choose the wrong magnetic order, or give one to a crystal that really has none."], "structure": {"cell": {"a": 6.764, "b": 6.857, "c": 6.523}, "sites": [["Ca", "2a", 0, 0, 0], ["Zn", "2d", 0, 0, 0.5], ["Co", "4l", 0, 0.5, 0.2588], ["F", "4i", 0, 0.3212, 0], ["F", "4j", 0, 0.3027, 0.5], ["F", "8o", 0.2025, 0, 0.2707]], "relaxed_in": "r²SCAN+U (U = 2.3 eV on Co)", "starting_structure": "a calculated one from the Alexandria database"}, "values": {"gap_slope_with_pressure_meV_per_GPa": -13.0, "gap_slope_with_log_volume_eV": 1.31, "least_direct_gap_slope_with_log_volume_eV": 1.19, "log_moment_slope_with_log_volume": 0.01, "hydrostatic_bulk_modulus_GPa": 101}, "ground_state": {"method": "r²SCAN+U", "program": "dft", "energy_above_hull_meV_per_atom": 37, "band_gap_eV": 3.99, "magnetic_order": "antiferromagnetic"}, "notes_on_the_results": {"notes": ["With 2% less and more volume (steps of 0.02 in ln V), and the shape and atoms relaxed, in the same magnetic order, the pressure changes by +2.11 and −1.91 GPa, which is a bulk modulus of 101 GPa. Each 1% of volume changes a by 0.37%, b by 0.44% and c by 0.19%.", "The r²SCAN+U gap changes by −27 meV when squeezed and by +26 meV when stretched, so dE/d ln V is 1.31 eV and dE/dP is −13.0 meV per GPa.", "The least direct gap changes by −24 meV when squeezed and by +23 meV when stretched, so its dE/d ln V is 1.19 eV and its dE/dP is −11.8 meV per GPa.", "The integral of the spin density's size, which is 0.50 μB per atom, changes by −0.02% when squeezed and by +0.02% when stretched, so d ln m/d ln V is 0.01."]}, "run_times": {"this_property": ["r²SCAN+U relaxation in a fixed cell, 7 runs (24 atoms, 120 k-points, spin-polarised): from 25 s (1 step) to 1.7 min (3 steps) on 16 vCPUs (AMD EPYC), summing to 7.0 min.", "r²SCAN+U single point with band energies, 3 runs (24 atoms, 120 k-points, bands at 48 k-points, spin-polarised): 27 to 33 s each on 16 vCPUs (AMD EPYC), summing to 92 s.", "Together these used 2.3 vCPU-hours."]}}